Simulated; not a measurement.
{"formula": "Sr4PtAu3", "space_group": "Pmm2", "property": "Bader charges", "method": {"name": "r²SCAN, with Bader's analysis of the density", "program": "our DFT code", "known_error": "In our tests on over 100 crystals, our DFT code's and VASP's mean charges of an element differed by 0.01 e in the median, and by about 0.3 e at most, in perchlorates, where our DFT code's match a calculation with all the electrons."}, "notes": ["A Bader charge is not an oxidation state: in a salt it's usually smaller, and in an alloy it also counts how the atoms share the space.", "Our own script averages the atoms' charges, and gives any maximum of the density on a bond between two like atoms of a non-metal or metalloid to those atoms.", "Electrons between the atoms, as in an electride, count as an atom's unless the density has a maximum there.", "The values leave out spin–orbit coupling."], "values": {"mean_charges_e": {"Sr": 1.36, "Pt": -1.55, "Au": -1.3}, "mean_basin_volumes_Å3": {"Sr": 20.6, "Pt": 36.7, "Au": 36.7}}, "structure": {"cell": {"a": 4.301, "b": 4.658, "c": 11.45}, "sites": [["Sr", "1a", 0, 0, 0], ["Sr", "1b", 0, 0.5, 0.2898], ["Sr", "1c", 0.5, 0, 0.5184], ["Sr", "1d", 0.5, 0.5, 0.7862], ["Pt", "1a", 0, 0, 0.7241], ["Au", "1b", 0, 0.5, 0.575], ["Au", "1c", 0.5, 0, 0.2247], ["Au", "1d", 0.5, 0.5, 0.0727]], "relaxed_in": "r²SCAN", "starting_structure": "a calculated one from the Alexandria database"}, "ground_state": {"method": "r²SCAN", "program": "our DFT code", "energy_above_hull_meV_per_atom": 6, "magnetic_order": "none"}, "run_times": {"this_property": ["Our DFT code, r²SCAN single point with Bader charges (8 atoms, 384 k-points): 40 s on 4 vCPUs (AMD EPYC)."]}}